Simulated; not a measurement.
{"series": "Atoms on a site of Hf, in monolayer HfS₂", "what_changes": "what is put in", "about": "These values are gathered from the members' own records, and the series may have further members that aren't given here. A pair of members is compared in the methods that have both. The methods disagree on it if two put it in opposite orders, each by more than any stated margin, and it's otherwise too close to tell if one is within that margin. Signs are counted likewise. A percentage is null where the mean size is within the margin. Agreement between methods doesn't show that they're right.", "quantities": [{"quantity": "the neutral defect's formation energy, with every element from its own phase, in eV", "methods_and_checks": ["Plane-wave DFT, of single defects or pairs in free-standing monolayers, in cells of 72 to 252 sites at Γ, with no spin–orbit coupling. Each charge's lowest shape and spin was searched for, and charged cells are corrected to a lone defect. HSE06, r²SCAN+rVV10 and rev-vdW-DF2 are relaxed on their own lattices. The screened hybrid, whose exact exchange follows the sheet's screening, is a single point on HSE06's structure. X_Y is X on a site of Y, v a vacancy, ad an adatom and i an interstitial. The levels missed their lab check, by about 15% of the gap against 12 that were measured on substrates, and ordered those no better than chance. HSE06's type of doping was right in 24 of 26 cases. No formation energy was checked against a measurement."], "members": [{"member": "v_Hf", "note": "The defect bends or strains the whole cell, so its energies depend on the cell's size, and a substrate would change them.", "HSE06": 7.78, "r²SCAN+rVV10": 7.92, "rev-vdW-DF2": 7.17}, {"member": "Na_Hf", "note": "The defect overlaps its images, so this value depends on the cell's size. In r²SCAN+rVV10 it moves by +0.13 eV from Γ to the zone's boundary. In rev-vdW-DF2 a carrier spreads over the cell, unlike in HSE06. At the charge 0, r²SCAN+rVV10 has another shape or spin than HSE06, and rev-vdW-DF2 starts from that. At the charge 0 the same atoms were 0.6 eV lower as another defect, in HSE06, which isn't counted.", "HSE06": 6.64, "r²SCAN+rVV10": 6.43, "rev-vdW-DF2": 5.71}, {"member": "Mg_Hf", "HSE06": 4.18, "r²SCAN+rVV10": 4.17, "rev-vdW-DF2": 3.74}, {"member": "Al_Hf", "note": "The defect overlaps its images, so this value depends on the cell's size. In r²SCAN+rVV10 it moves by +0.21 eV from Γ to the zone's boundary. In r²SCAN+rVV10 and rev-vdW-DF2 a carrier spreads over the cell, unlike in HSE06. At the charge 0, r²SCAN+rVV10 has another shape or spin than HSE06, and rev-vdW-DF2 starts from that.", "HSE06": 3.89, "r²SCAN+rVV10": 3.55, "rev-vdW-DF2": 3.05}, {"member": "Si_Hf", "HSE06": 4.33, "r²SCAN+rVV10": 4.32, "rev-vdW-DF2": 3.94}, {"member": "P_Hf", "HSE06": 6.18, "r²SCAN+rVV10": 6.08, "rev-vdW-DF2": 5.45}, {"member": "S_Hf", "HSE06": 7.19, "r²SCAN+rVV10": 7.08, "rev-vdW-DF2": 6.29}, {"member": "Ca_Hf", "note": "The defect overlaps its images, so this value depends on the cell's size. In r²SCAN+rVV10 it moves by +0.37 eV from Γ to the zone's boundary. In r²SCAN+rVV10 and rev-vdW-DF2 a carrier spreads over the cell, unlike in HSE06. At the charge 0, r²SCAN+rVV10 has another shape or spin than HSE06, and rev-vdW-DF2 starts from that.", "HSE06": 3.1, "r²SCAN+rVV10": 2.96, "rev-vdW-DF2": 2.31}, {"member": "Sc_Hf", "note": "A carrier spreads over the cell, so this value depends on the cell's size. In r²SCAN+rVV10 it moves by +0.21 eV from Γ to the zone's boundary.", "HSE06": 1.04, "r²SCAN+rVV10": 0.7, "rev-vdW-DF2": 0.45}, {"member": "Ti_Hf", "HSE06": 1.05, "r²SCAN+rVV10": 1.03, "rev-vdW-DF2": 0.92}, {"member": "V_Hf", "note": "Its reservoir is a metal that HSE06 suits poorly.", "HSE06": 2.6, "r²SCAN+rVV10": 2.95, "rev-vdW-DF2": 2.9}, {"member": "Cr_Hf", "note": "Its reservoir is a metal that HSE06 suits poorly. A carrier spreads over the cell, so this value depends on the cell's size. In r²SCAN+rVV10 it moves by +0.15 eV from Γ to the zone's boundary.", "HSE06": 3.97, "r²SCAN+rVV10": 3.73, "rev-vdW-DF2": 3.76}, {"member": "Mn_Hf", "note": "Its reservoir is a metal that HSE06 suits poorly.", "HSE06": 3.81, "r²SCAN+rVV10": 3.45, "rev-vdW-DF2": 3.65}, {"member": "Fe_Hf", "note": "Its reservoir is a metal that HSE06 suits poorly. At the charge 0, r²SCAN+rVV10 has another shape or spin than HSE06, and rev-vdW-DF2 starts from that.", "HSE06": 5.16, "r²SCAN+rVV10": 5.29, "rev-vdW-DF2": 4.85}, {"member": "Co_Hf", "note": "Its reservoir is a metal that HSE06 suits poorly. In rev-vdW-DF2 a carrier spreads over the cell, unlike in HSE06. At the charge 0, r²SCAN+rVV10 has another shape or spin than HSE06, and rev-vdW-DF2 starts from that.", "HSE06": 5.59, "r²SCAN+rVV10": 5.76, "rev-vdW-DF2": 5.24}, {"member": "Ni_Hf", "note": "Its reservoir is a metal that HSE06 suits poorly. At the charge 0, r²SCAN+rVV10 has another shape or spin than HSE06, and rev-vdW-DF2 starts from that.", "HSE06": 5.76, "r²SCAN+rVV10": 5.67, "rev-vdW-DF2": 5.2}, {"member": "Cu_Hf", "HSE06": 6.89, "r²SCAN+rVV10": 7.06, "rev-vdW-DF2": 6.51}, {"member": "Zn_Hf", "HSE06": 5.6, "r²SCAN+rVV10": 5.75, "rev-vdW-DF2": 5.28}, {"member": "Ga_Hf", "note": "The defect overlaps its images, so this value depends on the cell's size. In r²SCAN+rVV10 it moves by +0.20 eV from Γ to the zone's boundary. In r²SCAN+rVV10 and rev-vdW-DF2 a carrier spreads over the cell, unlike in HSE06. At the charge 0, r²SCAN+rVV10 has another shape or spin than HSE06, and rev-vdW-DF2 starts from that.", "HSE06": 5.33, "r²SCAN+rVV10": 5.12, "rev-vdW-DF2": 4.63}, {"member": "Ge_Hf", "note": "At the charge 0, r²SCAN+rVV10 has another shape or spin than HSE06, and rev-vdW-DF2 starts from that.", "HSE06": 5.26, "r²SCAN+rVV10": 5.27, "rev-vdW-DF2": 4.84}, {"member": "Y_Hf", "note": "A carrier spreads over the cell, so this value depends on the cell's size. In r²SCAN+rVV10 it moves by +0.21 eV from Γ to the zone's boundary. ", "HSE06": 0.91, "r²SCAN+rVV10": 0.56, "rev-vdW-DF2": 0.33}, {"member": "Zr_Hf", "HSE06": 0.03, "r²SCAN+rVV10": 0.03, "rev-vdW-DF2": 0.02}, {"member": "Nb_Hf", "HSE06": 2.37, "r²SCAN+rVV10": 2.43, "rev-vdW-DF2": 2.29}, {"member": "Mo_Hf", "HSE06": 4.01, "r²SCAN+rVV10": 4.07, "rev-vdW-DF2": 3.94}, {"member": "Ru_Hf", "note": "Its reservoir is a metal that HSE06 suits poorly.", "HSE06": 4.97, "r²SCAN+rVV10": 5.27, "rev-vdW-DF2": 5.02}, {"member": "Rh_Hf", "note": "Its reservoir is a metal that HSE06 suits poorly. A carrier spreads over the cell, so this value depends on the cell's size. In r²SCAN+rVV10 it moves by +0.09 eV from Γ to the zone's boundary.", "HSE06": 5.05, "r²SCAN+rVV10": 5.17, "rev-vdW-DF2": 4.56}, {"member": "Pd_Hf", "note": "Its reservoir is a metal that HSE06 suits poorly.", "HSE06": 5.27, "r²SCAN+rVV10": 5.34, "rev-vdW-DF2": 4.82}, {"member": "Ag_Hf", "HSE06": 7.76, "r²SCAN+rVV10": 7.35, "rev-vdW-DF2": 6.72}, {"member": "Cd_Hf", "HSE06": 6.1, "r²SCAN+rVV10": 6.16, "rev-vdW-DF2": 5.73}, {"member": "In_Hf", "note": "A carrier spreads over the cell, so this value depends on the cell's size. In r²SCAN+rVV10 it moves by +0.18 eV from Γ to the zone's boundary.", "HSE06": 5.26, "r²SCAN+rVV10": 4.79, "rev-vdW-DF2": 4.54}, {"member": "Sn_Hf", "HSE06": 4.43, "r²SCAN+rVV10": 4.33, "rev-vdW-DF2": 4.12}, {"member": "Sb_Hf", "HSE06": 5.29, "r²SCAN+rVV10": 5.23, "rev-vdW-DF2": 4.81}, {"member": "La_Hf", "note": "A carrier spreads over the cell, so this value depends on the cell's size. In r²SCAN+rVV10 it moves by +0.20 eV from Γ to the zone's boundary.", "HSE06": 1.43, "r²SCAN+rVV10": 1.16, "rev-vdW-DF2": 0.87}, {"member": "Lu_Hf", "note": "A carrier spreads over the cell, so this value depends on the cell's size. In r²SCAN+rVV10 it moves by +0.20 eV from Γ to the zone's boundary.", "HSE06": 0.99, "r²SCAN+rVV10": 0.57, "rev-vdW-DF2": 0.41}, {"member": "Ta_Hf", "HSE06": 2.4, "r²SCAN+rVV10": 2.43, "rev-vdW-DF2": 2.16}, {"member": "W_Hf", "HSE06": 4.49, "r²SCAN+rVV10": 4.55, "rev-vdW-DF2": 4.23}, {"member": "Re_Hf", "note": "Its reservoir is a metal that HSE06 suits poorly.", "HSE06": 4.63, "r²SCAN+rVV10": 4.88, "rev-vdW-DF2": 4.77}, {"member": "Os_Hf", "note": "Its reservoir is a metal that HSE06 suits poorly.", "HSE06": 5.59, "r²SCAN+rVV10": 5.82, "rev-vdW-DF2": 5.46}, {"member": "Ir_Hf", "note": "Its reservoir is a metal that HSE06 suits poorly. In rev-vdW-DF2 a carrier spreads over the cell, unlike in HSE06.", "HSE06": 5.23, "r²SCAN+rVV10": 5.46, "rev-vdW-DF2": 4.91}, {"member": "Pt_Hf", "note": "Its reservoir is a metal that HSE06 suits poorly.", "HSE06": 4.66, "r²SCAN+rVV10": 4.91, "rev-vdW-DF2": 4.45}, {"member": "Au_Hf", "HSE06": 7.12, "r²SCAN+rVV10": 6.97, "rev-vdW-DF2": 6.35}, {"member": "Pb_Hf", "HSE06": 5.94, "r²SCAN+rVV10": 5.78, "rev-vdW-DF2": 5.5}, {"member": "Bi_Hf", "note": "In rev-vdW-DF2 a carrier spreads over the cell, unlike in HSE06.", "HSE06": 5.77, "r²SCAN+rVV10": 5.64, "rev-vdW-DF2": 4.88}], "agreement": {"margin": 0.1, "all methods": {"on_each_member's_sign": {"agree": 42, "disagree": 0, "too_close_to_tell": 1}, "on_each_pair's_order": {"agree": 817, "disagree": 22, "too_close_to_tell": 64}}, "r²SCAN+rVV10 against HSE06": {"on_each_member's_sign": {"agree": 42, "disagree": 0, "too_close_to_tell": 1}, "on_each_pair's_order": {"agree": 838, "disagree": 9, "too_close_to_tell": 56}, "mean_difference": -0.0433, "mean_absolute_difference_as_percent_of_the_mean_size": 3.9, "mean_absolute_difference_in_changes_between_members_as_percent_of_their_mean_size": 11.3}, "rev-vdW-DF2 against HSE06": {"on_each_member's_sign": {"agree": 42, "disagree": 0, "too_close_to_tell": 1}, "on_each_pair's_order": {"agree": 821, "disagree": 20, "too_close_to_tell": 62}, "mean_difference": -0.425, "mean_absolute_difference_as_percent_of_the_mean_size": 9.9, "mean_absolute_difference_in_changes_between_members_as_percent_of_their_mean_size": 15.9}}}, {"quantity": "the (+1/0) level, in eV above the middle of each method's own gap", "methods_and_checks": ["Plane-wave DFT, of single defects or pairs in free-standing monolayers, in cells of 72 to 252 sites at Γ, with no spin–orbit coupling. Each charge's lowest shape and spin was searched for, and charged cells are corrected to a lone defect. HSE06, r²SCAN+rVV10 and rev-vdW-DF2 are relaxed on their own lattices. The screened hybrid, whose exact exchange follows the sheet's screening, is a single point on HSE06's structure. X_Y is X on a site of Y, v a vacancy, ad an adatom and i an interstitial. The levels missed their lab check, by about 15% of the gap against 12 that were measured on substrates, and ordered those no better than chance. HSE06's type of doping was right in 24 of 26 cases. No formation energy was checked against a measurement."], "members": [{"member": "v_Hf", "note": "HSE06's gap is 2.18 eV. In HSE06 the charge +1 is never the lowest (negative U).", "HSE06": -1.08, "screened hybrid": -1.08, "r²SCAN+rVV10": -0.99, "rev-vdW-DF2": -0.88}, {"member": "Na_Hf", "note": "A relaxation didn't end."}, {"member": "Mg_Hf", "note": "HSE06's gap is 2.18 eV. In HSE06 the perfect sheet's own level for trapped holes is deeper than this one or within 0.2 eV of it, so in this step the defect holds them little better, if at all. At the charge +1, r²SCAN+rVV10 has another shape or spin than HSE06, and rev-vdW-DF2 starts from that. At the charge +1 the carrier is lower when spread over the cell in r²SCAN+rVV10, where a higher state that holds it is counted. In HSE06 the charge +1 is never the lowest (negative U).", "HSE06": -1.22, "screened hybrid": -1.26, "r²SCAN+rVV10": -1.39}, {"member": "Al_Hf", "note": "HSE06's gap is 2.18 eV. The defect overlaps its images, so this value depends on the cell's size. In r²SCAN+rVV10 it moves by +0.12 eV from Γ to the zone's boundary. In r²SCAN+rVV10, rev-vdW-DF2 and r²SCAN+rVV10 with spin–orbit coupling a carrier spreads over the cell, unlike in HSE06. At the charge 0, r²SCAN+rVV10 has another shape or spin than HSE06, and rev-vdW-DF2 starts from that. In HSE06 the charge 0 is never the lowest (negative U).", "HSE06": -0.48, "screened hybrid": -0.62, "r²SCAN+rVV10": -1.02, "rev-vdW-DF2": -1.08}, {"member": "Si_Hf", "note": "HSE06's gap is 2.18 eV. At the charge +1, r²SCAN+rVV10 has another shape or spin than HSE06, and rev-vdW-DF2 starts from that. At the charge +1 the carrier is lower when spread over the cell in r²SCAN+rVV10, where a higher state that holds it is counted. In HSE06 the charge +1 is never the lowest (negative U).", "HSE06": -1.13, "screened hybrid": -1.14, "r²SCAN+rVV10": -1.25}, {"member": "P_Hf", "note": "HSE06's gap is 2.18 eV. In HSE06 the charge 0 is never the lowest (negative U).", "HSE06": 0.03, "screened hybrid": -0.02, "r²SCAN+rVV10": -0.2, "rev-vdW-DF2": -0.31}, {"member": "S_Hf", "note": "No such level was found in or near the gap, though a (+2/0) level was."}, {"member": "Ca_Hf", "note": "HSE06's gap is 2.18 eV. The defect overlaps its images, so this value depends on the cell's size. In r²SCAN+rVV10 it moves by +0.26 eV from Γ to the zone's boundary. In HSE06 and the screened hybrid the perfect sheet's own level for trapped holes is deeper than this one or within 0.2 eV of it, so in this step the defect holds them little better, if at all. In r²SCAN+rVV10 and r²SCAN+rVV10 with spin–orbit coupling a carrier spreads over the cell, unlike in HSE06. At the charge 0, r²SCAN+rVV10 has another shape or spin than HSE06, and rev-vdW-DF2 starts from that. At the charge +1 the carrier is lower when spread over the cell in HSE06 and r²SCAN+rVV10, where a higher state that holds it is counted. In HSE06 the charge +1 is never the lowest (negative U).", "HSE06": -1.27, "screened hybrid": -1.34, "r²SCAN+rVV10": -1.36}, {"member": "Sc_Hf", "note": "HSE06's gap is 2.18 eV. A carrier spreads over the cell at one of the two charges, so this value depends on the cell's size. In r²SCAN+rVV10 it moves by +0.12 eV from Γ to the zone's boundary.", "HSE06": -0.93, "screened hybrid": -1.12, "r²SCAN+rVV10": -1.47, "rev-vdW-DF2": -1.46}, {"member": "Ti_Hf", "note": "No such level was found in or near the gap, though a (+2/0) level was."}, {"member": "V_Hf", "note": "HSE06's gap is 2.18 eV. In HSE06 and the screened hybrid the perfect sheet's own level for trapped holes is deeper than this one or within 0.2 eV of it, so in this step the defect holds them little better, if at all. At the charge +1, r²SCAN+rVV10 has another shape or spin than HSE06, and rev-vdW-DF2 starts from that. In HSE06 the charge +1 is never the lowest (negative U).", "HSE06": -1.21, "screened hybrid": -1.39, "r²SCAN+rVV10": -0.79, "rev-vdW-DF2": -0.46}, {"member": "Cr_Hf", "note": "HSE06's gap is 2.18 eV. A carrier spreads over the cell at one of the two charges, so this value depends on the cell's size. In r²SCAN+rVV10 it moves by +0.07 eV from Γ to the zone's boundary. At the charge +1 the carrier is lower when spread over the cell in r²SCAN+rVV10, where a higher state that holds it is counted. In HSE06 the charge 0 is never the lowest (negative U).", "HSE06": -0.81, "screened hybrid": -0.96, "r²SCAN+rVV10": -1.31, "rev-vdW-DF2": -1.29}, {"member": "Mn_Hf", "note": "HSE06's gap is 2.18 eV. In HSE06 and the screened hybrid the perfect sheet's own level for trapped holes is deeper than this one or within 0.2 eV of it, so in this step the defect holds them little better, if at all. At the charge +1 the carrier is lower when spread over the cell in HSE06 and r²SCAN+rVV10, where a higher state that holds it is counted. In HSE06 the charge +1 is never the lowest (negative U).", "HSE06": -1.45, "screened hybrid": -1.73, "r²SCAN+rVV10": -2.08, "rev-vdW-DF2": -2.1}, {"member": "Fe_Hf", "note": "HSE06's gap is 2.18 eV. At the charge +1, r²SCAN+rVV10 has another shape or spin than HSE06, and rev-vdW-DF2 starts from that. At the charge 0, r²SCAN+rVV10 has another shape or spin than HSE06, and rev-vdW-DF2 starts from that.", "HSE06": -0.93, "screened hybrid": -1.17, "r²SCAN+rVV10": -0.81, "rev-vdW-DF2": -0.71}, {"member": "Co_Hf", "note": "HSE06's gap is 2.18 eV. In rev-vdW-DF2 a carrier spreads over the cell, unlike in HSE06. At the charge +1, r²SCAN+rVV10 has another shape or spin than HSE06, and rev-vdW-DF2 starts from that. At the charge 0, r²SCAN+rVV10 has another shape or spin than HSE06, and rev-vdW-DF2 starts from that. At the charge +1 the carrier is lower when spread over the cell in r²SCAN+rVV10, where a higher state that holds it is counted.", "HSE06": -0.97, "screened hybrid": -0.88, "r²SCAN+rVV10": -1.17, "rev-vdW-DF2": -1.03}, {"member": "Ni_Hf", "note": "HSE06's gap is 2.18 eV. At the charge 0, r²SCAN+rVV10 has another shape or spin than HSE06, and rev-vdW-DF2 starts from that. At the charge +1 the carrier is lower when spread over the cell in r²SCAN+rVV10, where a higher state that holds it is counted.", "HSE06": -0.85, "screened hybrid": -0.86, "r²SCAN+rVV10": -1.38, "rev-vdW-DF2": -1.39}, {"member": "Cu_Hf", "note": "HSE06's gap is 2.18 eV.", "HSE06": -0.83, "screened hybrid": -0.84, "r²SCAN+rVV10": -0.74, "rev-vdW-DF2": -0.63}, {"member": "Zn_Hf", "note": "HSE06's gap is 2.18 eV. In HSE06 the charge +1 is never the lowest (negative U).", "HSE06": -0.99, "screened hybrid": -1.01, "r²SCAN+rVV10": -1.0}, {"member": "Ga_Hf", "note": "HSE06's gap is 2.18 eV. In r²SCAN+rVV10, rev-vdW-DF2 and r²SCAN+rVV10 with spin–orbit coupling a carrier spreads over the cell, unlike in HSE06. At the charge 0, r²SCAN+rVV10 has another shape or spin than HSE06, and rev-vdW-DF2 starts from that. In HSE06 the charge 0 is never the lowest (negative U).", "HSE06": -0.17, "screened hybrid": -0.32, "r²SCAN+rVV10": -0.63, "rev-vdW-DF2": -0.71}, {"member": "Ge_Hf", "note": "HSE06's gap is 2.18 eV. In HSE06 the perfect sheet's own level for trapped holes is deeper than this one or within 0.2 eV of it, so in this step the defect holds them little better, if at all. At the charge 0, r²SCAN+rVV10 has another shape or spin than HSE06, and rev-vdW-DF2 starts from that. In HSE06 the charge +1 is never the lowest (negative U).", "HSE06": -1.21, "screened hybrid": -1.24}, {"member": "Y_Hf", "note": "HSE06's gap is 2.18 eV. A carrier spreads over the cell at one of the two charges, so this value depends on the cell's size. In r²SCAN+rVV10 it moves by +0.11 eV from Γ to the zone's boundary. ", "HSE06": -0.91, "screened hybrid": -1.11, "r²SCAN+rVV10": -1.45, "rev-vdW-DF2": -1.44}, {"member": "Zr_Hf", "note": "No such level was found in or near the gap."}, {"member": "Nb_Hf", "note": "HSE06's gap is 2.18 eV.", "HSE06": -0.04, "screened hybrid": -0.06, "r²SCAN+rVV10": 0.01, "rev-vdW-DF2": 0.06}, {"member": "Mo_Hf", "note": "HSE06's gap is 2.18 eV.", "HSE06": -0.76, "screened hybrid": -0.77, "r²SCAN+rVV10": -0.67, "rev-vdW-DF2": -0.44}, {"member": "Ru_Hf", "note": "HSE06's gap is 2.18 eV.", "HSE06": -1.02, "screened hybrid": -0.95, "r²SCAN+rVV10": -0.82, "rev-vdW-DF2": -0.74}, {"member": "Rh_Hf", "note": "HSE06's gap is 2.18 eV. A carrier spreads over the cell at one of the two charges, so this value depends on the cell's size. In r²SCAN+rVV10 it moves by -0.00 eV from Γ to the zone's boundary. At the charge +1 the carrier is lower when spread over the cell in r²SCAN+rVV10, where a higher state that holds it is counted. In HSE06 the charge 0 is never the lowest (negative U).", "HSE06": -0.76, "screened hybrid": -0.93, "r²SCAN+rVV10": -1.28, "rev-vdW-DF2": -1.27}, {"member": "Pd_Hf", "note": "HSE06's gap is 2.18 eV. In HSE06 and the screened hybrid the perfect sheet's own level for trapped holes is deeper than this one or within 0.2 eV of it, so in this step the defect holds them little better, if at all. At the charge +1 the carrier is lower when spread over the cell in HSE06 and r²SCAN+rVV10, where a higher state that holds it is counted. In HSE06 the charge +1 is never the lowest (negative U).", "HSE06": -1.54, "screened hybrid": -1.73, "r²SCAN+rVV10": -1.88, "rev-vdW-DF2": -1.74}, {"member": "Ag_Hf", "note": "HSE06's gap is 2.18 eV. At the charge +1 the same atoms were 0.7 eV lower as another defect, in HSE06, which isn't counted.", "HSE06": -1.03, "screened hybrid": -1.05, "r²SCAN+rVV10": -0.97, "rev-vdW-DF2": -0.85}, {"member": "Cd_Hf", "note": "HSE06's gap is 2.18 eV. At the charge +1, r²SCAN+rVV10 has another shape or spin than HSE06, and rev-vdW-DF2 starts from that. At the charge +1 the carrier is lower when spread over the cell in r²SCAN+rVV10, where a higher state that holds it is counted. In HSE06 the charge +1 is never the lowest (negative U).", "HSE06": -1.16, "screened hybrid": -1.2, "r²SCAN+rVV10": -1.27, "rev-vdW-DF2": -1.18}, {"member": "In_Hf", "note": "HSE06's gap is 2.18 eV. A carrier spreads over the cell at one of the two charges, so this value depends on the cell's size. In r²SCAN+rVV10 it moves by +0.07 eV from Γ to the zone's boundary. At the charge +1, r²SCAN+rVV10 has another shape or spin than HSE06, and rev-vdW-DF2 starts from that. At the charge +1 the carrier is lower when spread over the cell in r²SCAN+rVV10, where a higher state that holds it is counted. In HSE06 the charge 0 is never the lowest (negative U).", "HSE06": -0.8, "screened hybrid": -1.02, "r²SCAN+rVV10": -1.39, "rev-vdW-DF2": -1.38}, {"member": "Sn_Hf", "note": "No such level was found in or near the gap."}, {"member": "Sb_Hf", "note": "HSE06's gap is 2.18 eV.", "HSE06": -0.27, "screened hybrid": -0.31, "r²SCAN+rVV10": -0.37, "rev-vdW-DF2": -0.52}, {"member": "La_Hf", "note": "HSE06's gap is 2.18 eV. A carrier spreads over the cell at one of the two charges, so this value depends on the cell's size. In r²SCAN+rVV10 it moves by +0.08 eV from Γ to the zone's boundary. In HSE06 the charge 0 is never the lowest (negative U).", "HSE06": -0.6, "screened hybrid": -0.78, "r²SCAN+rVV10": -1.11, "rev-vdW-DF2": -1.14}, {"member": "Lu_Hf", "note": "HSE06's gap is 2.18 eV. A carrier spreads over the cell at one of the two charges, so this value depends on the cell's size. In r²SCAN+rVV10 it moves by +0.11 eV from Γ to the zone's boundary.", "HSE06": -0.96, "screened hybrid": -1.17, "r²SCAN+rVV10": -1.52, "rev-vdW-DF2": -1.5}, {"member": "Ta_Hf", "note": "HSE06's gap is 2.18 eV.", "HSE06": 0.4, "screened hybrid": 0.37, "r²SCAN+rVV10": 0.34, "rev-vdW-DF2": 0.25}, {"member": "W_Hf", "note": "HSE06's gap is 2.18 eV.", "HSE06": -0.31, "screened hybrid": -0.34, "r²SCAN+rVV10": -0.27, "rev-vdW-DF2": -0.18}, {"member": "Re_Hf", "note": "HSE06's gap is 2.18 eV.", "HSE06": -1.05, "screened hybrid": -1.06, "r²SCAN+rVV10": -0.9, "rev-vdW-DF2": -0.67}, {"member": "Os_Hf", "note": "HSE06's gap is 2.18 eV.", "HSE06": -0.61, "screened hybrid": -0.58, "r²SCAN+rVV10": -0.53, "rev-vdW-DF2": -0.56}, {"member": "Ir_Hf", "note": "HSE06's gap is 2.18 eV. In HSE06 the perfect sheet's own level for trapped holes is deeper than this one or within 0.2 eV of it, so in this step the defect holds them little better, if at all.", "HSE06": -1.19, "screened hybrid": -1.16, "r²SCAN+rVV10": -0.98}, {"member": "Pt_Hf", "note": "No such level was found in or near the gap."}, {"member": "Au_Hf", "note": "HSE06's gap is 2.18 eV.", "HSE06": -0.46, "screened hybrid": -0.5, "r²SCAN+rVV10": -0.47, "rev-vdW-DF2": -0.43}, {"member": "Pb_Hf", "note": "No such level was found in or near the gap, though a (+2/0) level was."}, {"member": "Bi_Hf", "note": "HSE06's gap is 2.18 eV.", "HSE06": -1.0, "screened hybrid": -1.05, "r²SCAN+rVV10": -1.04}], "agreement": {"margin": 0.1, "all methods": {"on_each_member's_sign": {"agree": 34, "disagree": 0, "too_close_to_tell": 2}, "on_each_pair's_order": {"agree": 372, "disagree": 118, "too_close_to_tell": 140}}, "screened hybrid against HSE06": {"on_each_member's_sign": {"agree": 34, "disagree": 0, "too_close_to_tell": 2}, "on_each_pair's_order": {"agree": 478, "disagree": 3, "too_close_to_tell": 149}, "mean_difference": -0.0781, "mean_absolute_difference_as_percent_of_the_mean_size": 10.7, "mean_absolute_difference_in_changes_between_members_as_percent_of_their_mean_size": 22.6}, "r²SCAN+rVV10 against HSE06": {"on_each_member's_sign": {"agree": 33, "disagree": 0, "too_close_to_tell": 2}, "on_each_pair's_order": {"agree": 371, "disagree": 92, "too_close_to_tell": 132}, "mean_difference": -0.166, "mean_absolute_difference_as_percent_of_the_mean_size": 30.8, "mean_absolute_difference_in_changes_between_members_as_percent_of_their_mean_size": 70.3}, "rev-vdW-DF2 against HSE06": {"on_each_member's_sign": {"agree": 27, "disagree": 0, "too_close_to_tell": 2}, "on_each_pair's_order": {"agree": 252, "disagree": 76, "too_close_to_tell": 78}, "mean_difference": -0.146, "mean_absolute_difference_as_percent_of_the_mean_size": 44.2, "mean_absolute_difference_in_changes_between_members_as_percent_of_their_mean_size": 88.3}}}, {"quantity": "the (0/-1) level, in eV above the middle of each method's own gap", "methods_and_checks": ["Plane-wave DFT, of single defects or pairs in free-standing monolayers, in cells of 72 to 252 sites at Γ, with no spin–orbit coupling. Each charge's lowest shape and spin was searched for, and charged cells are corrected to a lone defect. HSE06, r²SCAN+rVV10 and rev-vdW-DF2 are relaxed on their own lattices. The screened hybrid, whose exact exchange follows the sheet's screening, is a single point on HSE06's structure. X_Y is X on a site of Y, v a vacancy, ad an adatom and i an interstitial. The levels missed their lab check, by about 15% of the gap against 12 that were measured on substrates, and ordered those no better than chance. HSE06's type of doping was right in 24 of 26 cases. No formation energy was checked against a measurement."], "members": [{"member": "v_Hf", "note": "HSE06's gap is 2.18 eV. In HSE06 the charge -1 is never the lowest (negative U).", "HSE06": 0.83, "screened hybrid": 0.68, "r²SCAN+rVV10": 0.56, "rev-vdW-DF2": 0.53}, {"member": "Na_Hf", "note": "HSE06's gap is 2.18 eV. In rev-vdW-DF2 a carrier spreads over the cell, unlike in HSE06. At the charge 0, r²SCAN+rVV10 has another shape or spin than HSE06, and rev-vdW-DF2 starts from that. At the charge 0 the same atoms were 0.6 eV lower as another defect, in HSE06, which isn't counted.", "HSE06": -0.59, "screened hybrid": -0.66, "r²SCAN+rVV10": -0.58, "rev-vdW-DF2": -0.4}, {"member": "Mg_Hf", "note": "HSE06's gap is 2.18 eV. A carrier spreads over the cell at one of the two charges, so this value depends on the cell's size. In r²SCAN+rVV10 it moves by +0.09 eV from Γ to the zone's boundary. In HSE06 the charge -1 is never the lowest (negative U).", "HSE06": 0.06, "screened hybrid": -0.14, "r²SCAN+rVV10": -0.52, "rev-vdW-DF2": -0.57}, {"member": "Al_Hf", "note": "HSE06's gap is 2.18 eV. The defect overlaps its images, so this value depends on the cell's size. In r²SCAN+rVV10 it moves by -0.19 eV from Γ to the zone's boundary. In r²SCAN+rVV10, rev-vdW-DF2 and r²SCAN+rVV10 with spin–orbit coupling a carrier spreads over the cell, unlike in HSE06. At the charge 0, r²SCAN+rVV10 has another shape or spin than HSE06, and rev-vdW-DF2 starts from that. In HSE06 the charge 0 is never the lowest (negative U).", "HSE06": -0.81, "screened hybrid": -0.85, "r²SCAN+rVV10": -0.59, "rev-vdW-DF2": -0.39}, {"member": "Si_Hf", "note": "HSE06's gap is 2.18 eV.", "HSE06": 0.89, "screened hybrid": 0.86, "r²SCAN+rVV10": 0.71, "rev-vdW-DF2": 0.54}, {"member": "P_Hf", "note": "HSE06's gap is 2.18 eV. In HSE06 the charge 0 is never the lowest (negative U).", "HSE06": -0.16, "screened hybrid": -0.21, "r²SCAN+rVV10": -0.19, "rev-vdW-DF2": -0.29}, {"member": "S_Hf", "note": "HSE06's gap is 2.18 eV. In HSE06 the charge -1 is never the lowest (negative U).", "HSE06": 0.86, "screened hybrid": 0.74, "r²SCAN+rVV10": 0.71, "rev-vdW-DF2": 0.71}, {"member": "Ca_Hf", "note": "HSE06's gap is 2.18 eV. A carrier spreads over the cell at one of the two charges, so this value depends on the cell's size. In r²SCAN+rVV10 it moves by -0.17 eV from Γ to the zone's boundary. At the charge 0, r²SCAN+rVV10 has another shape or spin than HSE06, and rev-vdW-DF2 starts from that. In HSE06 the charge -1 is never the lowest (negative U).", "HSE06": -0.04, "screened hybrid": -0.23, "r²SCAN+rVV10": -0.55, "rev-vdW-DF2": -0.36}, {"member": "Sc_Hf", "note": "HSE06's gap is 2.18 eV. A carrier spreads over the cell, so this is a shallow, band-like level whose depth is mostly set by the cell's size, above all in the screened hybrid. In r²SCAN+rVV10 it moves by -0.19 eV from Γ to the zone's boundary.", "HSE06": -0.83, "screened hybrid": -0.86, "r²SCAN+rVV10": -0.59, "rev-vdW-DF2": -0.39}, {"member": "Ti_Hf", "note": "HSE06's gap is 2.18 eV.", "HSE06": 0.58, "screened hybrid": 0.61, "r²SCAN+rVV10": 0.7, "rev-vdW-DF2": 0.67}, {"member": "V_Hf", "note": "HSE06's gap is 2.18 eV.", "HSE06": -0.4, "screened hybrid": -0.38, "r²SCAN+rVV10": -0.17, "rev-vdW-DF2": 0.1}, {"member": "Cr_Hf", "note": "HSE06's gap is 2.18 eV. A carrier spreads over the cell, so this is a shallow, band-like level whose depth is mostly set by the cell's size, above all in the screened hybrid. In r²SCAN+rVV10 it moves by -0.13 eV from Γ to the zone's boundary. In HSE06 the charge 0 is never the lowest (negative U).", "HSE06": -0.83, "screened hybrid": -0.86, "r²SCAN+rVV10": -0.59, "rev-vdW-DF2": -0.39}, {"member": "Mn_Hf", "note": "HSE06's gap is 2.18 eV.", "HSE06": -0.09, "screened hybrid": -0.01, "r²SCAN+rVV10": 0.22, "rev-vdW-DF2": 0.44}, {"member": "Fe_Hf", "note": "HSE06's gap is 2.18 eV. At the charge 0, r²SCAN+rVV10 has another shape or spin than HSE06, and rev-vdW-DF2 starts from that.", "HSE06": -0.59, "screened hybrid": -0.54, "r²SCAN+rVV10": -0.29, "rev-vdW-DF2": 0.33}, {"member": "Co_Hf", "note": "HSE06's gap is 2.18 eV. In rev-vdW-DF2 a carrier spreads over the cell, unlike in HSE06. At the charge 0, r²SCAN+rVV10 has another shape or spin than HSE06, and rev-vdW-DF2 starts from that. At the charge -1, r²SCAN+rVV10 has another shape or spin than HSE06, and rev-vdW-DF2 starts from that.", "HSE06": -0.32, "screened hybrid": -0.54, "r²SCAN+rVV10": -0.43, "rev-vdW-DF2": -0.39}, {"member": "Ni_Hf", "note": "HSE06's gap is 2.18 eV. At the charge 0, r²SCAN+rVV10 has another shape or spin than HSE06, and rev-vdW-DF2 starts from that.", "HSE06": -0.27, "screened hybrid": -0.47, "r²SCAN+rVV10": -0.03, "rev-vdW-DF2": 0.16}, {"member": "Cu_Hf", "note": "HSE06's gap is 2.18 eV.", "HSE06": -0.12, "screened hybrid": -0.3, "r²SCAN+rVV10": -0.5, "rev-vdW-DF2": -0.48}, {"member": "Zn_Hf", "note": "HSE06's gap is 2.18 eV. In r²SCAN+rVV10, rev-vdW-DF2 and r²SCAN+rVV10 with spin–orbit coupling a carrier spreads over the cell, unlike in HSE06. At the charge -1, r²SCAN+rVV10 has another shape or spin than HSE06, and rev-vdW-DF2 starts from that. In HSE06 the charge -1 is never the lowest (negative U).", "HSE06": 0.4, "screened hybrid": 0.25, "r²SCAN+rVV10": 0.08, "rev-vdW-DF2": -0.02}, {"member": "Ga_Hf", "note": "HSE06's gap is 2.18 eV. The defect overlaps its images, so this value depends on the cell's size. In r²SCAN+rVV10 it moves by -0.17 eV from Γ to the zone's boundary. In r²SCAN+rVV10, rev-vdW-DF2 and r²SCAN+rVV10 with spin–orbit coupling a carrier spreads over the cell, unlike in HSE06. At the charge 0, r²SCAN+rVV10 has another shape or spin than HSE06, and rev-vdW-DF2 starts from that. In HSE06 the charge 0 is never the lowest (negative U).", "HSE06": -0.7, "screened hybrid": -0.74, "r²SCAN+rVV10": -0.59, "rev-vdW-DF2": -0.39}, {"member": "Ge_Hf", "note": "HSE06's gap is 2.18 eV. At the charge 0, r²SCAN+rVV10 has another shape or spin than HSE06, and rev-vdW-DF2 starts from that.", "HSE06": 0.47, "screened hybrid": 0.41, "r²SCAN+rVV10": 0.3, "rev-vdW-DF2": 0.13}, {"member": "Y_Hf", "note": "HSE06's gap is 2.18 eV. A carrier spreads over the cell, so this is a shallow, band-like level whose depth is mostly set by the cell's size, above all in the screened hybrid. In r²SCAN+rVV10 it moves by -0.19 eV from Γ to the zone's boundary. ", "HSE06": -0.83, "screened hybrid": -0.86, "r²SCAN+rVV10": -0.59, "rev-vdW-DF2": -0.39}, {"member": "Zr_Hf", "note": "No such level was found in or near the gap."}, {"member": "Nb_Hf", "note": "HSE06's gap is 2.18 eV.", "HSE06": 0.64, "screened hybrid": 0.59, "r²SCAN+rVV10": 0.56, "rev-vdW-DF2": 0.53}, {"member": "Mo_Hf", "note": "HSE06's gap is 2.18 eV.", "HSE06": -0.11, "screened hybrid": -0.15, "r²SCAN+rVV10": -0.09, "rev-vdW-DF2": 0.04}, {"member": "Ru_Hf", "note": "HSE06's gap is 2.18 eV.", "HSE06": -0.17, "screened hybrid": -0.15, "r²SCAN+rVV10": -0.12, "rev-vdW-DF2": -0.15}, {"member": "Rh_Hf", "note": "HSE06's gap is 2.18 eV. A carrier spreads over the cell, so this is a shallow, band-like level whose depth is mostly set by the cell's size, above all in the screened hybrid. In r²SCAN+rVV10 it moves by -0.05 eV from Γ to the zone's boundary. In HSE06 the charge 0 is never the lowest (negative U).", "HSE06": -0.83, "screened hybrid": -0.86, "r²SCAN+rVV10": -0.6, "rev-vdW-DF2": -0.41}, {"member": "Pd_Hf", "note": "HSE06's gap is 2.18 eV.", "HSE06": 0.4, "screened hybrid": 0.35, "r²SCAN+rVV10": 0.39, "rev-vdW-DF2": 0.42}, {"member": "Ag_Hf", "note": "HSE06's gap is 2.18 eV.", "HSE06": -0.59, "screened hybrid": -0.59, "r²SCAN+rVV10": -0.48, "rev-vdW-DF2": -0.45}, {"member": "Cd_Hf", "note": "HSE06's gap is 2.18 eV. The defect overlaps its images, so this value depends on the cell's size. In r²SCAN+rVV10 it moves by -0.12 eV from Γ to the zone's boundary. In r²SCAN+rVV10, rev-vdW-DF2 and r²SCAN+rVV10 with spin–orbit coupling a carrier spreads over the cell, unlike in HSE06. In HSE06 the charge -1 is never the lowest (negative U).", "HSE06": 0.04, "screened hybrid": -0.17, "r²SCAN+rVV10": -0.35, "rev-vdW-DF2": -0.38}, {"member": "In_Hf", "note": "HSE06's gap is 2.18 eV. A carrier spreads over the cell, so this is a shallow, band-like level whose depth is mostly set by the cell's size, above all in the screened hybrid. In r²SCAN+rVV10 it moves by -0.16 eV from Γ to the zone's boundary. In HSE06 the charge 0 is never the lowest (negative U).", "HSE06": -0.84, "screened hybrid": -0.87, "r²SCAN+rVV10": -0.6, "rev-vdW-DF2": -0.4}, {"member": "Sn_Hf", "note": "HSE06's gap is 2.18 eV.", "HSE06": 0.8, "screened hybrid": 0.78, "r²SCAN+rVV10": 0.67, "rev-vdW-DF2": 0.45}, {"member": "Sb_Hf", "note": "HSE06's gap is 2.18 eV.", "HSE06": -0.06, "screened hybrid": -0.08, "r²SCAN+rVV10": -0.08, "rev-vdW-DF2": -0.25}, {"member": "La_Hf", "note": "HSE06's gap is 2.18 eV. A carrier spreads over the cell, so this is a shallow, band-like level whose depth is mostly set by the cell's size, above all in the screened hybrid. In r²SCAN+rVV10 it moves by -0.16 eV from Γ to the zone's boundary. In HSE06 the charge 0 is never the lowest (negative U).", "HSE06": -0.8, "screened hybrid": -0.83, "r²SCAN+rVV10": -0.57, "rev-vdW-DF2": -0.37}, {"member": "Lu_Hf", "note": "HSE06's gap is 2.18 eV. A carrier spreads over the cell, so this is a shallow, band-like level whose depth is mostly set by the cell's size, above all in the screened hybrid. In r²SCAN+rVV10 it moves by -0.19 eV from Γ to the zone's boundary.", "HSE06": -0.83, "screened hybrid": -0.86, "r²SCAN+rVV10": -0.59, "rev-vdW-DF2": -0.39}, {"member": "Ta_Hf", "note": "HSE06's gap is 2.18 eV. The defect overlaps its images, so this value depends on the cell's size. In r²SCAN+rVV10 it moves by +0.17 eV from Γ to the zone's boundary.", "HSE06": 0.96, "screened hybrid": 0.94, "r²SCAN+rVV10": 0.82, "rev-vdW-DF2": 0.68}, {"member": "W_Hf", "note": "HSE06's gap is 2.18 eV.", "HSE06": 0.35, "screened hybrid": 0.31, "r²SCAN+rVV10": 0.3, "rev-vdW-DF2": 0.29}, {"member": "Re_Hf", "note": "HSE06's gap is 2.18 eV.", "HSE06": 0.81, "screened hybrid": 0.8, "r²SCAN+rVV10": 0.69, "rev-vdW-DF2": 0.44}, {"member": "Os_Hf", "note": "HSE06's gap is 2.18 eV.", "HSE06": 0.15, "screened hybrid": 0.14, "r²SCAN+rVV10": 0.1, "rev-vdW-DF2": -0.01}, {"member": "Ir_Hf", "note": "HSE06's gap is 2.18 eV. In rev-vdW-DF2 a carrier spreads over the cell, unlike in HSE06.", "HSE06": -0.53, "screened hybrid": -0.52, "r²SCAN+rVV10": -0.48, "rev-vdW-DF2": -0.41}, {"member": "Pt_Hf", "note": "HSE06's gap is 2.18 eV.", "HSE06": 0.99, "screened hybrid": 0.92, "r²SCAN+rVV10": 0.9, "rev-vdW-DF2": 0.85}, {"member": "Au_Hf", "note": "HSE06's gap is 2.18 eV.", "HSE06": -0.36, "screened hybrid": -0.35, "r²SCAN+rVV10": -0.27, "rev-vdW-DF2": -0.28}, {"member": "Pb_Hf", "note": "HSE06's gap is 2.18 eV.", "HSE06": 0.05, "screened hybrid": -0.01, "r²SCAN+rVV10": -0.01, "rev-vdW-DF2": -0.13}, {"member": "Bi_Hf", "note": "HSE06's gap is 2.18 eV. In rev-vdW-DF2 a carrier spreads over the cell, unlike in HSE06.", "HSE06": -0.7, "screened hybrid": -0.71, "r²SCAN+rVV10": -0.67, "rev-vdW-DF2": -0.41}], "agreement": {"margin": 0.1, "all methods": {"on_each_member's_sign": {"agree": 30, "disagree": 2, "too_close_to_tell": 10}, "on_each_pair's_order": {"agree": 554, "disagree": 80, "too_close_to_tell": 227}}, "screened hybrid against HSE06": {"on_each_member's_sign": {"agree": 36, "disagree": 0, "too_close_to_tell": 6}, "on_each_pair's_order": {"agree": 744, "disagree": 2, "too_close_to_tell": 115}, "mean_difference": -0.0548, "mean_absolute_difference_as_percent_of_the_mean_size": 12.6, "mean_absolute_difference_in_changes_between_members_as_percent_of_their_mean_size": 11.4}, "r²SCAN+rVV10 against HSE06": {"on_each_member's_sign": {"agree": 32, "disagree": 0, "too_close_to_tell": 10}, "on_each_pair's_order": {"agree": 646, "disagree": 32, "too_close_to_tell": 183}, "mean_difference": -0.0069, "mean_absolute_difference_as_percent_of_the_mean_size": 34.1, "mean_absolute_difference_in_changes_between_members_as_percent_of_their_mean_size": 36.0}, "rev-vdW-DF2 against HSE06": {"on_each_member's_sign": {"agree": 30, "disagree": 2, "too_close_to_tell": 10}, "on_each_pair's_order": {"agree": 557, "disagree": 73, "too_close_to_tell": 231}, "mean_difference": 0.046, "mean_absolute_difference_as_percent_of_the_mean_size": 58.1, "mean_absolute_difference_in_changes_between_members_as_percent_of_their_mean_size": 58.0}}}]}